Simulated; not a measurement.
{"formula": "Ti5Si", "space_group": "R32", "property": "optical response and colour of a metal", "method": {"name": "r²SCAN", "program": "dft", "known_error": "In our tests on 21 metals, its reflectance near 633 nm missed the measured one by 4 percentage points in the median, but by 19 to 28 in copper, TiN and AuAl₂, and in an earlier test by 38 in VN."}, "notes": ["The spectrum is that of independent particles, without local fields or spin–orbit coupling. The free electrons' damping isn't calculated, but taken as 0.1 eV. The transitions between bands are smeared by 0.1 eV, and their lifetimes, which would smooth peaks and dips, are left out.", "A reflectance is a flat surface's at normal incidence, and the colour is that of its mirror reflection in daylight. They and ε are means over polarisations. The film is free-standing and has that mean ε, and the sunlight is AM1.5G. The sphere is far smaller than the wavelength, and a value for a range is a mean over photon energy. The dip is the lowest clear local minimum from 390 to 750 nm, and its place is only rough.", "The lowest plasmon is taken as the first energy at which ε₁ rises through zero with an ε₂ under 2, or under 5 if that zero is sharp. The strongest peak of energy loss can lie far higher. Over 8 eV ε₁ often grazes zero, so the plasmon can be many eV wide, and another zero could have counted. Its energy hasn't been tested against measurement."], "structure": {"cell": {"a": 5.033, "c": 13.266}, "sites": [["Ti", "6c", 0, 0, 0.1511], ["Ti", "9d", 0.6038, 0, 0], ["Si", "3b", 0, 0, 0.5]], "relaxed_in": "r²SCAN", "starting_structure": "a calculated one from the Materials Project"}, "values": {"unscreened_plasma_energy_of_free_electrons_eV": 2.63, "least_unscreened_plasma_energy_over_polarisations_eV": 2.24, "polarisation_of_plasmon_and_onset": "across c", "lowest_plasmon_eV": 17.5, "interband_onset_eV": null, "reflectance_percent": {"450 nm": 61, "550 nm": 56, "633 nm": 58, "650 nm": 58}, "permittivity_at_633_nm": {"ε1": 3.8, "ε2": 29}, "dip_in_reflectance": {"wavelength_nm": 550, "reflectance_percent": 56}, "interband_ε2": {"0.5 eV": 40, "0.75 eV": 37, "1 eV": 41, "1.25 eV": 39, "1.5 eV": 32, "2 eV": 29, "3 eV": 16, "5 eV": 9.5}, "colour_CIELAB": {"L*": 80, "a*": 2, "b*": -3, "C*": 3}, "sunlight_absorbed_by_an_opaque_piece_percent": 41, "daylight_through_a_10_nm_film_percent": 16, "width_of_hyperbolic_range_eV": 0.0, "absorption_of_a_small_sphere_in_water_um2_per_um3": {"400 to 700 nm": 11, "700 to 1350 nm": 3.6}, "mean_interband_ε2_from_800_to_2500_nm": 38}, "ground_state": {"method": "r²SCAN", "program": "dft", "energy_above_hull_meV_per_atom": 53, "magnetic_order": "none"}, "notes_on_the_results": {"notes": ["The free electrons' plasma energy is 2.63 eV (2.8 across c and 2.2 along c). The plasmon is given for light polarised across c, where the crystal conducts best. That polarisation's ε₁ first rises through zero at 0.42 eV, but with an ε₂ of 46 that is too damped to count as a plasmon. The lowest zero that is sharp, or has little loss, is the plasmon at 17.50 eV.", "For light polarised across c, the ε₂ of the transitions between bands is already over 1 at 0.3 eV, the lowest energy that is looked at, so no onset is given. A clear window, in which it stays under 1 just above the plasmon, is looked for only where the plasmon lies under 5 eV.", "The absorption of a small sphere of it in water has no strong, clear peak between 0.5 and 5 eV, but rises to 56 μm² per μm³ by 5 eV. The sphere's plasmon needs ε₁ near −3.5 and a small ε₂.", "From 2.34 eV to 2.46 eV, ε₁ is negative for one polarisation and positive for another, and that is the widest of several such stretches. But to count as hyperbolic it has to be larger in size than ε₂ in both, and no such range is 0.05 eV wide. Within that stretch it comes nearest at 2.43 eV, where ε is 0.83 + 27i across c and −0.57 + 23i along c."]}, "run_times": {"this_property": ["r²SCAN single point with independent-particle optics (6 atoms, 9×9×9 k-mesh, 55 empty bands): 12 min on 4 vCPUs (AMD EPYC)."]}}